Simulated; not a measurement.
{"formula": "Cs2SO4", "space_group": "Pnma", "property": "point defect", "of": {"defect": "interstitial Cs"}, "method": {"name": "r²SCAN supercell at one k-point, searched from several starting structures in PBEsol, corrected for its size, and set against HSE06's band edges", "program": "VASP 6.6.1, with our DFT code for the band edges and the permittivity, and pydefect 0.10.1 for the correction"}, "notes": ["Charges from +1 to −1 were calculated, in a supercell of 56 atoms whose images lie 10.4 Å apart. There, at one mean-value k-point, away from Γ, VASP relaxed six defect structures with PBEsol, and then, with r²SCAN, the best at each charge that the defect held. A relaxation stops, often at its first step in the second functional, once it is predicted to gain under 4 meV more in the first or 8 meV in the second, and that gain is counted. One that runs out of steps may have up to 50 meV left. The size correction (after Kumagai and Oba) uses a static permittivity of 6.4 to 7.0 by axis.", "Only its likeliest places were calculated, so a lower one may have been missed. Only the nearest neighbours are listed, so longer bonds may be left out.", "The remaining notes are on the crystal's structure and ground state.", "The gap in r²SCAN is typically 20 to 30% too narrow, by our tests."], "caution": "Some of these results are doubtful; see the notes after them.", "structure": {"cell": {"a": 8.279, "b": 6.259, "c": 10.962}, "sites": [["Cs", "4c", 0.0121, 0.25, 0.1982], ["Cs", "4c", 0.3264, 0.25, 0.9086], ["S", "4c", 0.2587, 0.25, 0.5828], ["O", "4c", 0.2026, 0.25, 0.4536], ["O", "4c", 0.4376, 0.25, 0.5881], ["O", "8d", 0.1949, 0.056, 0.6448]], "relaxed_in": "r²SCAN", "starting_structure": "a measured one from the Crystallography Open Database"}, "values": {"stable_charges": null, "transition_levels": null, "formation_energy_with_fermi_level_at_valence_band_top_eV": null, "formation_energy_with_fermi_level_in_mid_gap_eV": null}, "ground_state": {"method": "r²SCAN", "program": "our DFT code", "energy_above_hull_meV_per_atom": 0, "magnetic_order": "none"}, "notes_on_the_results": {"notes": ["The band edges are HSE06's, by our DFT code, 7.0 eV apart. Aligned by the mean electrostatic potential, HSE06's valence-band top lies 0.84 eV below r²SCAN's, and its conduction-band bottom 0.15 eV above r²SCAN's, whose gap is 6.03 eV with the supercell's settings. Unless it is said below, a deep level stays put while those edges move, so its depth changes by that edge's shift.", "The defect's levels aren't settled, since at a charge of 0 and −1 the whole cell rearranged. Started from the same rearrangement, the perfect supercell gains nothing that matters in PBEsol, so the rearrangement is the defect's own, and reaches too far for this cell.", "The study goes on without counting those runs of the defect, so none of the numbers below is settled. That leaves no calculated state at a charge of −1, though one there may be stable. It may lie far lower, so any formation energy below may be far too high, and any charge beyond those that were calculated is a guess. As the Fermi level rises through the gap, the defect's charge goes from +1 to 0. (+1/0) lies 5.84 eV above the valence-band top and 1.17 eV below the conduction-band bottom: its electron traps itself on and around one O (one with 5 Cs and 1 S neighbours). That comes from the closed shell's own orbital, counted from the band edge, which avoids the self-interaction that spreads such a carrier. This level moves with that edge, so HSE06's shift is no part of its depth.", "At a charge of +1, it has 7 O at 2.93 to 3.26 Å, 1 S at 3.18 Å and 2 Cs at 3.29 to 3.44 Å, and 2 O atoms have moved 1.6 to 1.8 Å away from it. At a charge of 0 the defect has the trapped electron. 32% of its orbital is on one O, with 28% on another O and 26% on one S nearby. The first O's bond to S, of 1.49 Å, lengthens by 0.23 Å, and its 5 bonds to Cs, of 2.99 to 3.41 Å, change by between −0.38 and +0.35 Å. The O moves 0.47 Å relative to those neighbours. Another bond of 1.49 Å, between one O and one S, lengthens by 0.16 Å.", "Formation energy, not settled: 1.19 eV with the Fermi level in mid-gap (−2.32 eV at the valence-band top and 3.52 eV at the conduction-band bottom), under the conditions of growth that favour the defect most, with a chemical potential, counted from the element at 0 K, of −0.34 eV for Cs, in equilibrium with solid Cs₂O from the Materials Project and solid Cs₆OS₂ from Alexandria. Under the conditions that favour it least, it costs 3.47 eV more. Where the energy is below zero, the defect would form until it had moved the Fermi level.", "At a charge of 0 the defect can capture a hole from the valence-band top, which frees 5.84 eV. Its luminescence isn't settled, since its levels aren't, so these numbers are only for information. The atoms then move, by 5.2 amu^½ Å in mass-weighted distance, and give 3.53 eV to phonons, so the emission peaks at 2.31 eV. Of that relaxation, 0.42 eV is the correction for the cell's size, mostly for the ions' polarisation beyond it. The motion and its forces are only those within the cell. By the forces that set off that motion, the phonons' mean energy is 57 meV, and so the Huang–Rhys factor is 61. That makes the band 1.06 eV wide at half its height in the cold, and 1.18 eV at 300 K. The two states' parabolas cross 0.38 eV up, which is the classical barrier to capture without light. Any error in HSE06's gap passes into these energies.", "At a charge of +1, 0 and −1 at least one starting structure didn't settle, or rearranged the whole cell, and is left out.", "These further numbers aren't settled. States at a charge of 0 and −1 aren't counted, since the whole cell rearranged. If they are counted, then by r²SCAN's own states, at +1, 0 and −1, without the trapped one, (+1/−1) lies 1.55 eV below the conduction-band bottom, and the uncounted state at a charge of 0 misses being stable by 0.98 eV.", "The remaining notes are on the crystal's structure and ground state.", "Learned potentials relaxed some other structures of this formula and put them higher, and DFT didn't calculate them, so one may still be lower."], "on_the_method": {"known_error": "This sort of defect wasn't checked systematically, but donors' levels deeper than 0.1 eV were 0.4 eV from measured ones on average, and anion vacancies' 0.6 eV; formation energies were 0.5 eV off for Schottky and Frenkel pairs, nearly all in halides, and a like calculation of neutral oxygen vacancies was 0.8 eV off."}}, "run_times": {"this_property": ["Our DFT code, r²SCAN single point (28 atoms, 24 k-points): 21 s on 4 vCPUs (Intel Xeon).", "Our DFT code, HSE06 single point with band energies (28 atoms, 12 k-points, bands at 1 k-point): 99 s on 16 vCPUs (Intel Xeon).", "Our DFT code, r²SCAN single point with band energies (28 atoms, 54 k-points, bands at 4 k-points): 9 s on 16 vCPUs (AMD EPYC).", "Our DFT code, r²SCAN DFPT Γ-point phonons, permittivity and Born charges with their ground state (28 atoms, 24 k-points, further k-points of its own for the field's response): 76 s on 16 vCPUs (AMD EPYC).", "pydefect, finite-size charge corrections, 12 runs: 2 to 3 s each on 4 vCPUs (AMD EPYC), summing to 30 s.", "Its runs, timed or not, include those on the perfect crystal, and any on an element, but not those behind its hull of competing phases."]}}